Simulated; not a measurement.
{"what": "the Al 2p and O 1s XPS lines at a defect", "defect": "a vacancy of O", "place": "1.7 Å into the amorphous Al₂O₃ from interface 2, the N face, (000-1), of Al₀.₂₅Ga₀.₇₅N under Al₂O₃", "stack": "Al₂O₃ on Al₀.₂₅Ga₀.₇₅N(0001)", "series": ["XPS lines: the O vacancy in a stack of Al₂O₃ on Al₀.₂₅Ga₀.₇₅N(0001), by its depth at interface 2, the N face, (000-1), of Al₀.₂₅Ga₀.₇₅N under Al₂O₃"], "model": "The clean cell has 285 atoms and is 11.5 × 11.5 Å in the plane. It repeats 13 Å of Al₀.₂₅Ga₀.₇₅N and 11 Å of amorphous Al₂O₃, with no vacuum. The cell is a periodic stack of 13 Å of Al₀.₂₅Ga₀.₇₅N(0001), at GaN's r²SCAN lattice in the plane, and 11 Å of amorphous Al₂O₃, of about 3.2 g/cm³. The alloy's Al atoms lie at random, while its band edges are those of an ordered crystal. The channel's two faces have 12 N–Al, 10 Ga–O, 4 Al–O, 3 N–H and 1 Ga–H bonds. The film has just enough oxygen to close every shell. The learned potentials NEP89 and PET-MAD melted the film and cooled it over about 110 ps, with restraints that kept the faces' chosen bonds, the layers and a small dipole, and hindered its crystallising. It was chosen from several such quenches for a clean gap and a weak field in the channel, in r²SCAN, as Al₂O₃ on GaN(0001), whose elements were then changed. r²SCAN made and undid 24 defects in it, to let it settle, and relaxed its atoms and its period. A real interface has many local structures, and this is only one model. The disorder of so small a cell leaves a built-in field of about 0.6 V/nm in the film, in HSE06, which shifts its levels with depth. The Al₂O₃ has partly ordered, following the crystal, with its O in five planes, so it is no true glass, though its band edges are taken as the glass's.", "method": "XPS binding energies by ΔSCF in VASP 6.6.1, with plane waves to 420 eV and PAW potentials, in the screened hybrid HSE06, the meta-GGA r²SCAN and the GGA PBEsol, each self-consistent. A binding energy is the total energy with one core electron taken from one atom, less the ground state's, with the atoms held. The valence electrons relax about the hole. The hole is spherical and has no spin, and the other core electrons are frozen, so there are no multiplets, spin–orbit splittings, satellites or widths. The structures were relaxed beforehand in our DFT code's HSE06. The runs have the one k-point (¼, ¼, ¼). The electron leaves the cell, and the hole's periodic images are removed by this study's own solution of Komsa and Pasquarello's model, with the layers' calculated optical permittivities. That leaves a lone hole at its nearest interface, with the thick layer on each side going on for ever, and with any layer of under 8.5 Å between them as it is. No layer has free carriers. The defect has the lowest form that a search found near its site, from starts that were built by rule or proposed by learned potentials. It's named as it was built, and its bonds show what it became. Only a few of the added and near atoms have a hole. Most near ones were picked for a bond to an added atom or for the largest change of their potential in our DFT code, so they aren't typical. Each charge has the spin that a search for lower electronic states found in our DFT code, and keeps it with the hole. Of the charges that stayed at the defect, those given are up to three that HSE06 has lowest as the Fermi level crosses the gap of Al₀.₂₅Ga₀.₇₅N, with the one at its top, and the neutral one of a bare O vacancy. None under −4 was tried, and those over +4 only for some impurities and added protons. The defect's own images are removed by that model too, with static permittivities, and its cell is lined up with the clean stack at the far atoms. The PAW files are Al_GW, Ga_d, H, N and O. VASP's warning from BRMIX comes once, as a charged cell's run starts from neutral atoms' densities, and is harmless there. Where mixing didn't settle, a run went on by direct minimisation, and any error from FEXCP is that first try's.", "known_errors": "Against measurements, this study's HSE06 values (r²SCAN's at metals) were off on average by 0.32 eV (28.4%) in 55 shifts of atoms at interfaces or defects (with the right sign in 50 of the 51 of 0.3 eV or more), 0.33 eV (12.1%) in 16 shifts between layers (with the right sign in 16 of the 16 of 0.3 eV or more) and 0.42 eV (42% of a typical shift of 1 eV) in 38 lines counted from another element's or from a metal's Fermi level. Our marks are 25% with nine right signs in ten for each of the first two groups, and 0.5 eV for the third. By those, the first misses. Without GeO₂'s values, whose miss led us to change Ge's PAW file, the first group was 0.29 eV (26.6%) off, and the first misses. 49 more measured values have no calculated one. A measured peak's assignment to a bonding is itself often inferred, and some were measured on another shell, as Ga's and Ge's 3d. Of the shifts in the first two groups, O's 12 were 0.50 eV (32.1%) off. As a test of the frozen core, HSE06's shifts between gas molecules were set against all-electron ΔSCF in PySCF: Al 2p was, on average over 2 shifts, 0.15 eV (12%) off; O 1s was, on average over 15 shifts, 0.02 eV (1%) off. In r²SCAN, a cell of twice the area moved six shifts in three clean stacks by up to 0.04 eV (4% of a shift of 1 eV), and a 4 × 4 mesh of k-points by up to 0.01. A shift between two layers includes this model's interface dipole. Its error can only be judged from the band offsets, which have the functional's own error too. In our DFT code's HSE06 its barrier for holes from Al₀.₂₅Ga₀.₇₅N into amorphous Al₂O₃, at its (0001) face, is 0.77 eV (77%) under the median of 2 laboratories' measurements. Over this study's defects the size checks average 0.02, 0.03 and 0.07 eV at charges 0, ±1 and ±2 (about 9, 3 and 6% of the initial-state changes), though far-reaching forms have none. At ±3 and ±4, where few have one, the correction for the defect's images averages 0.4 eV (25%). No higher charge has one, so those are the least sure. ", "notes": ["With the defect in charge +2, 5 bonds beyond the defect's own atoms have formed or broken, so the changes include a rearrangement of the stack.", "With the defect in charge 0, a neighbouring H has moved into the vacant site; H166 has moved onto the site of O254; the stack's own bond N1–H166 has broken."], "conventions": "A shift is positive where the binding energy is higher, and counts from a layer's mean line in the clean stack: Al 2p from that of the Al₀.₂₅Ga₀.₇₅N and O 1s from that of the amorphous Al₂O₃. A mean line is that of the layer's regular inner atoms, with their mean initial state and the mean screening of up to three of them. A shift's initial-state part is that of the core's Kohn–Sham level in the ground state, and its final-state part is the rest, which comes from how the hole is screened. Each binding energy is calculated as a difference from the same line in a gas, and put on an absolute scale by the measured Al 2p at 79.33 eV in Al(C₅H₇O₂)₃ (as given in Schaaf, Lawrence Berkeley Laboratory preprint LBL-4176, 1975, on an old scale that is probably about 0.2 eV low) and O 1s at 539.9 eV in H₂O (as given in Huang, J. Chem. Theory Comput., 20, 7990, 2024). A shift uses no measured value. The valence edge of Al₀.₂₅Ga₀.₇₅N is its bulk's, at the layer's middle in the clean stack, in each functional's own bands, and a crystal's includes spin–orbit coupling. Its distance from this cell's last filled level is our DFT code's, with r²SCAN's for PBEsol. A measurement from the Fermi level is higher by that level's height over the edge. An IAO charge is an atom's charge in our DFT code's intrinsic atomic orbitals, in HSE06, without the hole. Atoms keep their numbers in the clean stack. A depth counts from the plane that divides two layers, which an interface's own atoms can lie on either side of. Interface 1 is the Ga face, (0001), of Al₀.₂₅Ga₀.₇₅N under Al₂O₃. Interface 2 is the N face, (000-1), of Al₀.₂₅Ga₀.₇₅N under Al₂O₃. Added atoms follow the last. A change is an atom's binding energy with the defect, less its own in the clean stack. Places in Å count from the defect's centre, with z across the layers. A size check is what a cell of twice the area, relaxed again, would add to a line's initial-state part, going by the potential at that atom in our DFT code's HSE06. The values don't include it.", "mean_lines_of_the_clean_stack": [{"line": "Al 2p", "layer": "Al₀.₂₅Ga₀.₇₅N", "inner_atoms": 11, "of_which_a_hole_counts_in_the_mean": 1, "shift_eV": "the zero", "Al 2p binding energy from the valence edge of Al₀.₂₅Ga₀.₇₅N, eV": {"HSE06": 71.44, "r²SCAN": 71.99, "PBEsol": 72.3}, "standard_deviation_of_their_initial_state_shifts_in_PBEsol_eV": 0.08, "slope_of_the_layer's_initial_state_shifts_along_z_in_PBEsol_eV_per_nm": -0.04, "part of the line that is screening by the other layers, in the continuum model, eV": 0.04}, {"line": "Al 2p", "layer": "amorphous Al₂O₃", "inner_atoms": 27, "of_which_a_hole_counts_in_the_mean": 3, "shift_eV": {"HSE06": 1.28, "r²SCAN": 1.3, "PBEsol": 1.19}, "Al 2p binding energy from the valence edge of Al₀.₂₅Ga₀.₇₅N, eV": {"HSE06": 72.72, "r²SCAN": 73.29, "PBEsol": 73.49}, "standard_deviation_of_their_initial_state_shifts_in_PBEsol_eV": 0.39, "slope_of_the_layer's_initial_state_shifts_along_z_in_PBEsol_eV_per_nm": 0.51, "part of the line that is screening by the other layers, in the continuum model, eV": -0.08}, {"line": "O 1s", "layer": "amorphous Al₂O₃", "inner_atoms": 40, "of_which_a_hole_counts_in_the_mean": 3, "shift_eV": "the zero", "O 1s binding energy from the valence edge of Al₀.₂₅Ga₀.₇₅N, eV": {"HSE06": 528.96, "r²SCAN": 529.58, "PBEsol": 529.88}, "standard_deviation_of_their_initial_state_shifts_in_PBEsol_eV": 0.44, "slope_of_the_layer's_initial_state_shifts_along_z_in_PBEsol_eV_per_nm": 0.51, "part of the line that is screening by the other layers, in the continuum model, eV": -0.09}], "the_same_atoms_in_the_clean_stack": [{"atom": "Al188", "place": "1.2 Å into the amorphous Al₂O₃ from interface 2", "bonds_angstrom": {"O254": 1.831, "O249": 1.844, "O243": 1.845, "N2": 1.985, "O221": 2.095}, "iao_charge": 1.25, "Al 2p shift, eV": {"HSE06": 1.31, "r²SCAN": 1.31, "PBEsol": 1.21}, "parts_of_PBEsol's_shift_eV": {"initial_state": 0.77, "final_state": 0.44}}, {"atom": "O193", "place": "3.5 Å into the amorphous Al₂O₃ from interface 2", "bonds_angstrom": {"Al244": 1.762, "Al248": 1.777, "Al240": 1.816}, "bond_angles_degrees": [106, 123, 131], "iao_charge": -0.91, "O 1s shift, eV": {"HSE06": -0.17, "r²SCAN": -0.18, "PBEsol": -0.16}, "parts_of_PBEsol's_shift_eV": {"initial_state": -0.41, "final_state": 0.25}}, {"atom": "O221", "place": "3.2 Å into the amorphous Al₂O₃ from interface 2", "bonds_angstrom": {"Al194": 1.836, "Al173": 1.837, "Al248": 2.006, "Al188": 2.095}, "iao_charge": -0.86, "O 1s shift, eV": {"HSE06": 0.62, "r²SCAN": 0.61, "PBEsol": 0.61}, "parts_of_PBEsol's_shift_eV": {"initial_state": 0.64, "final_state": -0.03}}], "with_the_defect": [{"charge": "+2", "net_spin_moment_mu_B": 0, "Fermi levels at which our DFT code's HSE06 has it lowest of the charges that stayed at the defect, in eV over the valence edge of Al₀.₂₅Ga₀.₇₅N where that layer comes nearest, in a gap of 3.71 eV": [0.0, 2.56], "place": "1.7 Å into the amorphous Al₂O₃ from interface 2", "new_bonds_angstrom": {"Al173–O243": 2.28, "O193–Al220": 1.92}, "broken_bonds_angstrom": {"Al173–O263": 2.82, "O193–Al240": 2.99, "Al196–O234": 2.54, "O237–Al262": 2.42}, "atoms_with_a_hole": [{"atom": "Al188", "which": "2.2 Å from the defect's centre", "place": "1.1 Å into the amorphous Al₂O₃ from interface 2", "bonds_angstrom": {"O243": 1.789, "O249": 1.793, "N2": 1.888, "O221": 1.998}, "iao_charge": 1.29, "Al 2p shift, eV": {"HSE06": 2.95, "r²SCAN": 2.86, "PBEsol": 2.69}, "parts_of_PBEsol's_shift_eV": {"initial_state": 2.37, "final_state": 0.32}, "change_eV": {"HSE06": 1.64, "r²SCAN": 1.55, "PBEsol": 1.48}, "parts_of_PBEsol's_change_eV": {"initial_state": 1.6, "final_state": -0.12}, "size_check_eV": 0.07}, {"atom": "O193", "which": "1.4 Å from the defect's centre", "place": "2.4 Å into the amorphous Al₂O₃ from interface 2", "bonds_angstrom": {"Al248": 1.827, "Al220": 1.924, "Al244": 2.029}, "bond_angles_degrees": [109, 120, 125], "iao_charge": -0.88, "O 1s shift, eV": {"HSE06": 1.3, "r²SCAN": 1.26, "PBEsol": 1.18}, "parts_of_PBEsol's_shift_eV": {"initial_state": 1.54, "final_state": -0.36}, "change_eV": {"HSE06": 1.47, "r²SCAN": 1.45, "PBEsol": 1.34}, "parts_of_PBEsol's_change_eV": {"initial_state": 1.95, "final_state": -0.61}, "size_check_eV": 0.08}, {"atom": "O221", "which": "2.3 Å from the defect's centre", "place": "3.1 Å into the amorphous Al₂O₃ from interface 2", "bonds_angstrom": {"Al248": 1.888, "Al173": 1.941, "Al188": 1.998, "Al194": 2.027}, "iao_charge": -0.83, "O 1s shift, eV": {"HSE06": 2.47, "r²SCAN": 2.42, "PBEsol": 2.29}, "parts_of_PBEsol's_shift_eV": {"initial_state": 2.56, "final_state": -0.27}, "change_eV": {"HSE06": 1.85, "r²SCAN": 1.81, "PBEsol": 1.68}, "parts_of_PBEsol's_change_eV": {"initial_state": 1.92, "final_state": -0.24}, "size_check_eV": 0.1}], "near_atoms_angstrom": {"O193": [-1.19, -0.08, -0.75], "Al220": [-0.91, -1.56, 0.44], "Al248": [-0.01, 0.27, -2.09], "O242": [0.86, -2.03, 0.16], "Al188": [1.98, 0.86, 0.58], "O221": [1.65, 0.83, -1.39], "H166": [-1.6, 1.59, 1.68], "N5": [-0.71, -1.43, 2.44], "N2": [1.59, 0.81, 2.43], "O281": [0.29, -1.35, -2.72], "O249": [3.04, -0.52, 0.14], "O282": [-1.06, -2.78, -1.07], "Al273": [0.77, -2.71, -1.55], "O243": [1.95, 2.63, 0.33], "Al244": [-3.0, 0.7, -1.24], "Al222": [2.52, -2.12, 0.82], "O269": [-2.7, -2.02, 0.61]}, "PBEsol's initial-state changes of the near atoms' lines, with no hole, eV": {"O193 1s": 1.95, "Al220 2p": 0.78, "Al248 2p": 0.89, "O242 1s": 1.13, "Al188 2p": 1.6, "O221 1s": 1.92, "N5 1s": 0.7, "N2 1s": 1.04, "O281 1s": 1.0, "O249 1s": 1.17, "O282 1s": 0.86, "Al273 2p": 0.86, "O243 1s": 1.22, "Al244 2p": 1.44, "Al222 2p": 1.09, "O269 1s": 0.47}}, {"charge": "0", "net_spin_moment_mu_B": 0, "Fermi levels at which our DFT code's HSE06 has it lowest of the charges that stayed at the defect, in eV over the valence edge of Al₀.₂₅Ga₀.₇₅N where that layer comes nearest, in a gap of 3.71 eV": [2.57, 3.71], "place": "1.7 Å into the amorphous Al₂O₃ from interface 2", "new_bonds_angstrom": {"H166–Al188": 1.78, "H166–Al220": 1.84, "Al173–O243": 2.28}, "broken_bonds_angstrom": {"N1–H166": 3.27, "Al173–O263": 2.79}, "atoms_with_a_hole": [{"atom": "Al188", "which": "1.9 Å from the defect's centre", "place": "1.1 Å into the amorphous Al₂O₃ from interface 2", "bonds_angstrom": {"H166": 1.777, "O249": 1.83, "O243": 1.838, "N2": 1.914, "O221": 2.165}, "iao_charge": 1.16, "Al 2p shift, eV": {"HSE06": 1.7, "r²SCAN": 1.67, "PBEsol": 1.53}, "parts_of_PBEsol's_shift_eV": {"initial_state": 1.31, "final_state": 0.22}, "change_eV": {"HSE06": 0.39, "r²SCAN": 0.35, "PBEsol": 0.32}, "parts_of_PBEsol's_change_eV": {"initial_state": 0.54, "final_state": -0.22}, "size_check_eV": -0.03}, {"atom": "O193", "which": "2.3 Å from the defect's centre", "place": "3.3 Å into the amorphous Al₂O₃ from interface 2", "bonds_angstrom": {"Al248": 1.78, "Al244": 1.813, "Al240": 1.901}, "bond_angles_degrees": [101, 118, 130], "iao_charge": -0.9, "O 1s shift, eV": {"HSE06": 0.37, "r²SCAN": 0.35, "PBEsol": 0.34}, "parts_of_PBEsol's_shift_eV": {"initial_state": 0.34, "final_state": 0.0}, "change_eV": {"HSE06": 0.55, "r²SCAN": 0.53, "PBEsol": 0.5}, "parts_of_PBEsol's_change_eV": {"initial_state": 0.75, "final_state": -0.25}, "size_check_eV": 0.05}, {"atom": "O221", "which": "2.4 Å from the defect's centre", "place": "3.2 Å into the amorphous Al₂O₃ from interface 2", "bonds_angstrom": {"Al173": 1.884, "Al248": 1.903, "Al194": 1.945, "Al188": 2.165}, "iao_charge": -0.85, "O 1s shift, eV": {"HSE06": 1.35, "r²SCAN": 1.33, "PBEsol": 1.27}, "parts_of_PBEsol's_shift_eV": {"initial_state": 1.49, "final_state": -0.22}, "change_eV": {"HSE06": 0.73, "r²SCAN": 0.72, "PBEsol": 0.66}, "parts_of_PBEsol's_change_eV": {"initial_state": 0.85, "final_state": -0.19}, "size_check_eV": 0.0}], "near_atoms_angstrom": {"H166": [0.05, -0.06, 0.37], "Al188": [1.62, 0.73, 0.62], "Al220": [-0.69, -1.72, 0.68], "O193": [-1.6, -0.21, -1.61], "Al248": [-0.04, 0.25, -2.34], "O221": [1.6, 0.81, -1.55], "O242": [0.93, -2.48, 0.31], "O249": [2.83, -0.56, 0.14], "N5": [-0.66, -1.52, 2.59], "O282": [-0.98, -2.73, -1.02], "N2": [1.6, 0.79, 2.53], "O281": [0.41, -1.42, -2.73], "O243": [1.83, 2.53, 0.31], "Al273": [0.82, -2.78, -1.5], "O269": [-2.58, -1.96, 0.62], "Al222": [2.55, -2.18, 0.89], "N1": [-1.54, 1.56, 2.72]}, "PBEsol's initial-state changes of the near atoms' lines, with no hole, eV": {"Al188 2p": 0.54, "Al220 2p": 0.46, "O193 1s": 0.75, "Al248 2p": 0.12, "O221 1s": 0.85, "O242 1s": 0.35, "O249 1s": 0.51, "N5 1s": -0.05, "O282 1s": 0.25, "N2 1s": 0.02, "O281 1s": 0.3, "O243 1s": 0.59, "Al273 2p": 0.24, "O269 1s": 0.2, "Al222 2p": 0.33, "N1 1s": -1.53}}], "agreement_of_the_functionals_on_the_changes": {"margin": 0.1, "all methods": {"on_each_atom's_sign": {"agree": 6, "disagree": 0}, "on_each_pair's_order": {"agree": 14, "disagree": 0, "too_close_to_tell": 1}}, "r²SCAN against HSE06": {"on_each_atom's_sign": {"agree": 6, "disagree": 0}, "on_each_pair's_order": {"agree": 14, "disagree": 0, "too_close_to_tell": 1}, "mean_difference": -0.0367, "mean_absolute_difference_as_percent_of_the_mean_size": 3.3, "mean_absolute_difference_in_changes_between_atoms_as_percent_of_their_mean_size": 4.2}, "PBEsol against HSE06": {"on_each_atom's_sign": {"agree": 6, "disagree": 0}, "on_each_pair's_order": {"agree": 15, "disagree": 0}, "mean_difference": -0.108, "mean_absolute_difference_as_percent_of_the_mean_size": 9.8, "mean_absolute_difference_in_changes_between_atoms_as_percent_of_their_mean_size": 8.2}}, "median minutes for one hole on 32 CPUs, with each functional starting from the last one's orbitals": {"PBEsol": 4.5, "r²SCAN": 5.4, "HSE06": 40.1}, "run_times": ["single points of the ground state in VASP, in PBEsol, then r²SCAN, then HSE06, 3 runs (284 to 285 atoms): 2,765 to 3,696 s each on 32 vCPUs (AMD EPYC, Intel Xeon).", "single points with a core hole in VASP, in PBEsol, then r²SCAN, then HSE06, 16 runs (284 to 285 atoms): 2,008 to 20,908 s each on 32 vCPUs (AMD EPYC, Intel Xeon)."]}